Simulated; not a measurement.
{"formula": "Sc6CO5", "space_group": "C2/m", "property": "Bader charges", "method": {"name": "r²SCAN, with Bader's analysis of the density", "program": "our DFT code", "known_error": "In our tests on over 100 crystals, our DFT code's and VASP's mean charges of an element differed by 0.01 e in the median, and by about 0.3 e at most, in perchlorates, where our DFT code's match a calculation with all the electrons."}, "notes": ["A Bader charge is not an oxidation state: in a salt it's usually smaller, and in an alloy it also counts how the atoms share the space.", "Our own script averages the atoms' charges, and gives any maximum of the density on a bond between two like atoms of a non-metal or metalloid to those atoms.", "Electrons between the atoms, as in an electride, count as an atom's unless the density has a maximum there."], "values": {"mean_charges_e": {"Sc": 1.69, "C": -2.35, "O": -1.56}, "mean_basin_volumes_Å3": {"Sc": 9.4, "C": 15.7, "O": 12.6}}, "structure": {"cell": {"a": 5.485, "b": 9.511, "c": 5.499, "beta": 109.37}, "sites": [["Sc", "4i", 0.245, 0, 0.7565], ["Sc", "8j", 0.2441, 0.1628, 0.2439], ["C", "2a", 0, 0, 0], ["O", "2d", 0, 0.5, 0.5], ["O", "4g", 0, 0.3331, 0], ["O", "4h", 0, 0.1672, 0.5]], "relaxed_in": "r²SCAN", "starting_structure": "a calculated one from the Alexandria database"}, "ground_state": {"method": "r²SCAN", "program": "our DFT code", "energy_above_hull_meV_per_atom": 14, "magnetic_order": "none"}, "run_times": {"this_property": ["Our DFT code, r²SCAN single point with Bader charges (12 atoms, 9×9×9 k-mesh): 9 s on 16 vCPUs (AMD EPYC)."]}}